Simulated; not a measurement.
{"formula": "BaZrP2", "space_group": "R-3m", "property": "band gap", "method": {"name": "HSE06, without phonons or spin–orbit coupling", "program": "dft", "known_error": "In our tests HSE06 closed several narrow gaps, of up to 0.3 eV, and an optical one of 0.75 eV. A zero can also be false where the real crystal has a lower symmetry."}, "values": {"band_gap_eV": 0.0}, "structure": {"cell": {"a": 3.975, "c": 21.683}, "sites": [["Ba", "3a", 0, 0, 0], ["Zr", "3b", 0, 0, 0.5], ["P", "6c", 0, 0, 0.2326]], "relaxed_in": "r²SCAN+rVV10", "starting_structure": "a calculated one from the Alexandria database"}, "ground_state": {"method": "r²SCAN+rVV10", "program": "dft", "energy_above_hull_meV_per_atom": 36, "band_gap_eV": 0.0, "magnetic_order": "none"}, "run_times": {"this_property": ["HSE06 single point with band energies (4 atoms, 196 k-points, bands at 3 k-points): 16 s on 16 vCPUs (AMD EPYC)."]}}